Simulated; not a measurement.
{"property": "hyperfine couplings of a paramagnetic defect, as ESR and ENDOR would see them", "host": "monoclinic HfO₂", "formula": "HfO2", "defect": "F on a site of O next to La on a site of Hf", "symbol": "F_O–La_Hf", "charge": -1, "spin_S": "1/2", "lies_on": "site 2 of O's 2 kinds (3 Hf at a mean 2.08 Å in the crystal)", "method": "Every coupling is calculated by DFT, and not measured, in the plane-wave PAW program VASP 6.6.1 (a patched build), with the tensors as in Szász, Hornos, Marsman and Gali (Phys. Rev. B 88, 075202). Each is under its method's name: the screened hybrid HSE06; DD-PBE0, an unscreened hybrid with a share of 1/ε∞ = 0.22 of exact exchange (with ε∞ from r²SCAN in our DFT code); the meta-GGA r²SCAN; or the GGA PBEsol. With less exact exchange a trapped carrier tends to spread further. The cell has 144 sites, on r²SCAN's lattice from our DFT code, with the Γ point alone, a cutoff of 400 eV and the PAW files F, Hf_sv, La_GW and O. The starting structure and the spin came from an earlier search over sites, shapes and spins, in r²SCAN and HSE06 in our DFT code. HSE06 relaxed it at that spin, aiming at forces under 0.05 eV/Å. Each method was then made self-consistent at that one structure and spin, from HSE06's orbitals. The contact term includes VASP's perturbative term for the core's polarisation at F and O, which VASP finds with a GGA's potential in every method. It leaves out the frozen core's polarisation at Hf and La. No quadrupole coupling is given for La and Hf, as the field gradient there depends too much on the PAW file or on spin–orbit coupling. The calculation is scalar-relativistic, with no spin–orbit coupling, and so has no g shift and no orbital term. It has no vibrations either. Nuclear spins, moments and abundances are from EasySpin's table, after Stone (IAEA INDC(NDS)-0658 and 0650).", "lab_check": "Couplings of a host's own d metal, or of a guest like it, with spin in its d shell are hardly checked, and may be as poor as those of other transition metals. For transition-metal guests' own nuclei, the method missed its check against 28 measured couplings: HSE06's median error in a coupling's size was 39%, with 8 within 30%. DD-PBE0's was 39%, r²SCAN's 51% and PBEsol's 48%. Even the 16 d³ and d⁵ ions of V to Fe, which have little orbital moment, were all too small in size in HSE06, by 30 to 57%. The 5 d⁷ and d⁸ ions of Co, Ni and Cu, whose orbital term is left out, were all too large, by 15 to 216%. For nuclei other than transition-metal guests' own, the method passed its check against 73 measured couplings of 45 centres: HSE06's median error in a coupling's size was 7%, with 65 within 30%. DD-PBE0's was 7%, r²SCAN's 10% and PBEsol's 19%. HSE06's median error in 16 measured quadrupole couplings' sizes was 8%, and 58 of 71 centres had the point group of their source's model. Signs weren't checked, and many of the measured values were read from abstracts or from others' tables. Another 8 measured centres have no finished calculation.", "known_error": "In tests in HSE06 on a few centres, the largest coupling of the atom with the most spin changed by up to 7% in a cell twice as large (5 centres, in SiC, AlN, Si₃N₄ and HfO₂), by up to 3% with a higher cutoff and finer grids (9 centres), and by under 1% when relaxed further (10). In the first two of those tests, weaker couplings changed by up to 11% and 6%. All of those were at the Γ point. For five more centres in smaller cells of InGaZnO₄, In₂O₃ and ZnO, three of them at a mean-value point, the higher cutoff and finer grids changed none by over 4%. In narrower gaps the spin reaches further, and the errors are larger: for Se⁺ in Si, in PBEsol, 512 sites on a mesh changed the nearest Si's coupling by about 20%, and a weaker one by over a factor of two. Each PAW file was tested on a few small radicals or free ions, against all-electron X2C in PySCF in the same functional, with the coupling's operator by our own code. Each isotope below has VASP's error in a for the worst test with s-like spin, and for the worst with pure p or d spin, whose a comes from polarisation alone, where there was such a test. Those errors are percentages of the all-electron HSE06 value, and a positive one lies on the side away from zero. With p or d spin, much of r²SCAN's and PBEsol's difference from HSE06 in a is this error in the core's treatment, so b and the atoms' spins compare the functionals more fairly. The field gradients weren't tested in that way. Quadrupole couplings of B, Zn, Ga, Ge and In may be somewhat off. Searching 61 defects again, with three times the random moves, found a lower state at 7 of their 183 stable charges (4%).", "definitions": "Couplings are for H = S·A·I, with the state's whole spin S, and include the sign of the isotope's magnetic moment. The isotropic part a is the contact term. The axial part b is half of the dipolar principal value of largest size, so an axial tensor has a + 2b along its axis and a − b across it. At g = 2, 28.0 MHz splits a line by 1 mT. Vzz is the electric field gradient's principal value of largest size, and η is |Vxx − Vyy|/|Vzz|. In the methods other than HSE06, b and Vzz are from the principal values whose axes lie nearest to HSE06's. An atom's spin is the net spin, in electrons, of all the space that is nearer to it than to any other atom, so a vacancy's is shared among its neighbours. The parts by angular momentum are those within its PAW sphere, which misses much of a diffuse orbital and can take in some of a neighbour's. Places are in Å from the defect's middle. They and the axes are in the Cartesian frame of the primitive cell below. A small v is a vacancy.", "notes": ["In the search this charge was never the lowest, at any Fermi level in the gap, so it would be seen only out of equilibrium, as after light or irradiation.", "Spin lies in the d shell of Hf. Except in high-spin d⁵ and octahedral d³, the missing orbital term can change its couplings by up to a factor of three, or even their sign."], "structure_in_HSE06": {"in_words": "One La lies on a 7-fold site of Hf, with 6 O at 2.22 to 2.43 Å and 1 F at 2.34 Å. One F lies on a 3-fold site of O, with 2 Hf at 2.12 to 2.20 Å, 1 La at 2.34 Å and 3 O at 2.42 to 2.65 Å. Those two atoms are 2.34 Å apart.", "atoms_as_element_x_y_z_spin": ["La -0.61 -0.93 0.35 0.00", "F 0.61 0.93 -0.35 0.01", "Hf 2.44 1.97 -0.09 0.30", "Hf -0.22 1.43 -2.32 0.01", "O 1.39 -1.84 0.69 0.00", "O -1.43 -2.42 -1.18 0.00", "O -1.86 -2.48 1.63 0.00", "O 0.20 -0.10 2.42 0.00", "O -2.30 0.39 1.45 0.00", "O 1.56 2.46 -1.96 0.02", "O -1.76 0.33 -1.37 0.00", "O 1.04 3.27 0.73 0.06", "O 0.95 -0.14 -2.89 0.00", "O -1.26 2.92 -1.05 0.00", "O 3.35 0.24 -1.25 0.01", "O 2.96 0.38 1.38 0.01"]}, "spin_on_all_atoms_by_element": {"HSE06": {"F": 0.01, "Hf": 0.64, "La": 0.0, "O": 0.35}, "DD-PBE0": {"F": 0.01, "Hf": 0.64, "La": 0.0, "O": 0.35}, "r²SCAN": {"F": 0.01, "Hf": 0.64, "La": 0.0, "O": 0.35}, "PBEsol": {"F": 0.01, "Hf": 0.63, "La": 0.0, "O": 0.36}}, "isotopes": {"¹⁹F": {"I": "1/2", "γ/2π_MHz/T": 40.078, "natural_abundance_percent": 100.0, "tests_on_radicals": {"with s-like spin": {"all_electron_a_in_HSE06_MHz": 999, "VASP's_error_percent": {"HSE06": -1, "r²SCAN": 7, "PBEsol": 0}}, "with pure p spin": {"all_electron_a_in_HSE06_MHz": 153, "VASP's_error_percent": {"HSE06": 32, "r²SCAN": 205, "PBEsol": 59}}, "VASP's_error_in_b_in_HSE06_percent": 1}}, "¹³⁹La": {"I": "7/2", "γ/2π_MHz/T": 6.061, "Q_barn": 0.2, "natural_abundance_percent": 99.91, "tests_on_radicals": {"with pure d spin": "none", "with s-like spin": {"all_electron_a_in_HSE06_MHz": 2920, "VASP's_error_percent": {"HSE06": -8, "r²SCAN": -11, "PBEsol": -17}}, "VASP's_error_in_b_in_HSE06_percent": -2}}, "¹⁷⁷Hf": {"I": "7/2", "γ/2π_MHz/T": 1.728, "Q_barn": 3.37, "natural_abundance_percent": 18.6, "tests_on_radicals": {"with pure d spin": "none", "with s-like spin": {"all_electron_a_in_HSE06_MHz": 511, "VASP's_error_percent": {"HSE06": 10, "r²SCAN": 10, "PBEsol": 12}}, "VASP's_error_in_b_in_HSE06_percent": -7}}, "¹⁷O": {"I": "5/2", "γ/2π_MHz/T": -5.774, "Q_barn": -0.0256, "natural_abundance_percent": 0.038, "tests_on_radicals": {"with s-like spin": {"all_electron_a_in_HSE06_MHz": -275, "VASP's_error_percent": {"HSE06": 3, "r²SCAN": 15, "PBEsol": 6}}, "with pure p spin": {"all_electron_a_in_HSE06_MHz": -58.8, "VASP's_error_percent": {"HSE06": 5, "r²SCAN": 69, "PBEsol": 19}}, "VASP's_error_in_b_in_HSE06_percent": 2}}}, "about_the_shells": "No symmetry was imposed on the runs. The approximate point group has those of the crystal's operations that keep the nearby atoms within 0.07 Å (0.2 Å in a flexible network, if its bonds match), and the main spins and their couplings within 15%, in HSE06 or on a mesh if one was run. Spins and tensors are averaged over it, since the supercell and its k-point often have less symmetry than the defect. Where they split like nuclei by more than that, the group found is too low. A shell is the nuclei of one element that lie about as far from the defect's middle and whose principal values match within about 5% of the largest, by symmetry or by chance. Its values are their mean, and its place, neighbours and axis are those of one of them. Only the defect's own atoms, those with the most spin and the most strongly coupled are given, and none that lies nearly as close to the defect's image in the next cell. The values are for one frozen structure, whose spin can be gathered on fewer atoms than ESR finds. A real centre that hops or tunnels between like distortions shows their average, and one on another of the host's sites may differ.", "approximate_point_group": "C1", "shells": [{"nucleus": "¹⁹F", "count": 1, "role": "the defect's own", "place_Å": "0.61 0.93 -0.35", "from_the_nearest_atom_with_the_most_spin_Å": 2.12, "neighbours": "2 Hf at 2.12 to 2.20 Å, 1 La at 2.34 Å and 1 O at 2.42 Å", "spin_on_each_atom": {"HSE06": 0.011, "DD-PBE0": 0.011, "r²SCAN": 0.01, "PBEsol": 0.01}, "spin_in_its_sphere_in_HSE06": {"p": 0.001}, "isotropic_a_MHz": {"HSE06": 13.2, "DD-PBE0": 13.3, "r²SCAN": 18.5, "PBEsol": 10.6}, "core's_part_of_a_in_HSE06_MHz": -2.21, "axial_b_MHz": {"HSE06": 6.22, "DD-PBE0": 6.24, "r²SCAN": 6.15, "PBEsol": 5.71}, "principal_values_in_HSE06_MHz": [25.7, 7.7, 6.27], "axis_of_b_in_HSE06": "0.71 -0.70 -0.01"}, {"nucleus": "¹³⁹La", "count": 1, "role": "the defect's own", "place_Å": "-0.61 -0.93 0.35", "from_the_nearest_atom_with_the_most_spin_Å": 4.23, "neighbours": "6 O at 2.22 to 2.43 Å and 1 F at 2.34 Å", "spin_on_each_atom": {"HSE06": 0.0, "DD-PBE0": 0.0, "r²SCAN": 0.001, "PBEsol": 0.001}, "isotropic_a_MHz": {"HSE06": -0.39, "DD-PBE0": -0.39, "r²SCAN": -0.4, "PBEsol": -0.48}, "axial_b_MHz": {"HSE06": 0.14, "DD-PBE0": 0.15, "r²SCAN": 0.2, "PBEsol": 0.3}, "principal_values_in_HSE06_MHz": [-0.58, -0.49, -0.1], "axis_of_b_in_HSE06": "0.79 -0.56 -0.26"}, {"nucleus": "¹⁷⁷Hf", "count": 1, "place_Å": "4.45 4.38 0.37", "from_the_nearest_atom_with_the_most_spin_Å": 3.17, "neighbours": "7 O at 2.07 to 2.25 Å", "spin_on_each_atom": {"HSE06": 0.177, "DD-PBE0": 0.175, "r²SCAN": 0.168, "PBEsol": 0.151}, "spin_in_its_sphere_in_HSE06": {"s": 0.001, "p": 0.003, "d": 0.147}, "isotropic_a_MHz": {"HSE06": -19.5, "DD-PBE0": -18.3, "r²SCAN": -25.9, "PBEsol": -10.9}, "axial_b_MHz": {"HSE06": 6.43, "DD-PBE0": 6.54, "r²SCAN": 5.55, "PBEsol": 5.93}, "principal_values_in_HSE06_MHz": [-27.3, -24.5, -6.63], "axis_of_b_in_HSE06": "0.98 0.21 0.07"}, {"nucleus": "¹⁷⁷Hf", "count": 1, "place_Å": "4.93 1.34 -2.25", "from_the_nearest_atom_with_the_most_spin_Å": 3.36, "neighbours": "7 O at 2.05 to 2.23 Å", "spin_on_each_atom": {"HSE06": 0.029, "DD-PBE0": 0.03, "r²SCAN": 0.033, "PBEsol": 0.038}, "spin_in_its_sphere_in_HSE06": {"s": 0.001, "d": 0.029}, "isotropic_a_MHz": {"HSE06": 18.0, "DD-PBE0": 18.2, "r²SCAN": 13.5, "PBEsol": 16.1}, "axial_b_MHz": {"HSE06": -0.9, "DD-PBE0": -0.93, "r²SCAN": -0.9, "PBEsol": -1.13}, "principal_values_in_HSE06_MHz": [19.1, 18.7, 16.2], "axis_of_b_in_HSE06": "-0.25 -0.58 0.77"}, {"nucleus": "¹⁷O", "count": 1, "place_Å": "4.04 2.90 -1.12", "from_the_nearest_atom_with_the_most_spin_Å": 2.12, "neighbours": "4 Hf at 2.12 to 2.29 Å", "spin_on_each_atom": {"HSE06": 0.089, "DD-PBE0": 0.089, "r²SCAN": 0.085, "PBEsol": 0.078}, "spin_in_its_sphere_in_HSE06": {"p": 0.021}, "isotropic_a_MHz": {"HSE06": -3.91, "DD-PBE0": -3.84, "r²SCAN": -9.4, "PBEsol": -1.04}, "core's_part_of_a_in_HSE06_MHz": 4.12, "axial_b_MHz": {"HSE06": -7.17, "DD-PBE0": -7.16, "r²SCAN": -7.01, "PBEsol": -6.18}, "principal_values_in_HSE06_MHz": [-18.2, 3.98, 2.54], "axis_of_b_in_HSE06": "0.68 -0.66 -0.33", "quadrupole_coupling_eQVzz/h_MHz": {"HSE06": 0.36, "DD-PBE0": 0.36, "r²SCAN": 0.31, "PBEsol": 0.27}, "η_in_HSE06": 0.75}, {"nucleus": "¹⁷⁷Hf", "count": 1, "role": "the one with the most spin in HSE06", "place_Å": "2.44 1.97 -0.09", "neighbours": "6 O at 2.07 to 2.28 Å and 1 F at 2.12 Å", "spin_on_each_atom": {"HSE06": 0.297, "DD-PBE0": 0.291, "r²SCAN": 0.277, "PBEsol": 0.234}, "spin_in_its_sphere_in_HSE06": {"s": 0.002, "p": 0.003, "d": 0.26}, "isotropic_a_MHz": {"HSE06": -6.98, "DD-PBE0": -4.42, "r²SCAN": -7.65}, "axial_b_MHz": {"HSE06": 7.5, "DD-PBE0": 7.64, "r²SCAN": 5.62, "PBEsol": 6.72}, "principal_values_in_HSE06_MHz": [-18.2, -10.7, 8.03], "axis_of_b_in_HSE06": "0.03 1.00 -0.07"}, {"nucleus": "¹⁷⁷Hf", "count": 1, "place_Å": "4.92 6.54 -2.23", "from_the_nearest_atom_with_the_most_spin_Å": 5.62, "neighbours": "7 O at 2.04 to 2.25 Å", "spin_on_each_atom": {"HSE06": 0.01, "DD-PBE0": 0.01, "r²SCAN": 0.012, "PBEsol": 0.014}, "spin_in_its_sphere_in_HSE06": {"s": 0.001, "d": 0.009}, "isotropic_a_MHz": {"HSE06": 17.0, "DD-PBE0": 17.4, "r²SCAN": 15.4, "PBEsol": 17.6}, "axial_b_MHz": {"HSE06": -0.42, "DD-PBE0": -0.43, "r²SCAN": -0.41, "PBEsol": -0.53}, "principal_values_in_HSE06_MHz": [17.6, 17.2, 16.2], "axis_of_b_in_HSE06": "0.58 0.03 0.82"}, {"nucleus": "¹⁷⁷Hf", "count": 1, "place_Å": "4.06 1.36 2.99", "from_the_nearest_atom_with_the_most_spin_Å": 3.54, "neighbours": "7 O at 2.05 to 2.23 Å", "spin_on_each_atom": {"HSE06": 0.01, "DD-PBE0": 0.011, "r²SCAN": 0.013, "PBEsol": 0.015}, "spin_in_its_sphere_in_HSE06": {"d": 0.01}, "isotropic_a_MHz": {"HSE06": 13.1, "DD-PBE0": 13.1, "r²SCAN": 10.8, "PBEsol": 12.2}, "axial_b_MHz": {"HSE06": -0.37, "DD-PBE0": -0.37, "r²SCAN": -0.36, "PBEsol": -0.38}, "principal_values_in_HSE06_MHz": [13.6, 13.4, 12.4], "axis_of_b_in_HSE06": "0.42 0.79 0.44"}], "agreement_between_methods": {"about": "Each is against HSE06. The overlap is 1 − Σ|s − s′|/Σ(|s| + |s′|) over all atoms, and is 1 where their spins are the same. The counts and the mean are over the shells above that have a principal value of 5 MHz or more in HSE06, and the mean is of the changes' sizes, in the principal value whose axis lies nearest to that of HSE06's largest. DD-PBE0 has nearly HSE06's share of exact exchange in this host, so their agreement is little test.", "DD-PBE0": {"overlap_of_the_atoms'_spins": 0.99, "shells_with_the_same_sign_of_a": "7 of 7", "same_strongest_shell": true, "mean_change_in_the_largest_principal_value_percent": 3}, "r²SCAN": {"overlap_of_the_atoms'_spins": 0.96, "shells_with_the_same_sign_of_a": "7 of 7", "same_strongest_shell": true, "mean_change_in_the_largest_principal_value_percent": 18}, "PBEsol": {"overlap_of_the_atoms'_spins": 0.88, "shells_with_the_same_sign_of_a": "6 of 7", "same_strongest_shell": false, "mean_change_in_the_largest_principal_value_percent": 28}}, "host_crystal": {"space_group": "P2_1/c", "primitive_cell_Å": ["5.1136 0.0000 -0.0068", "0.0000 5.1816 0.0000", "-0.8647 0.0000 5.2237"], "supercell_matrix": [[-1, 2, -1], [1, 2, 1], [2, -1, -1]], "nearest_image_Å": 12.4}, "run_times": ["a rough start in PBEsol or PBEsol+U, an HSE06 relaxation, and the couplings in HSE06 and then in the three other methods, in VASP (144 atoms): 15,851 s on 16 vCPUs (AMD EPYC)."]}